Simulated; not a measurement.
{"formula": "C7H13N5", "space_group": "P-1", "property": "refractive index and optical absorption", "method": {"name": "r²SCAN+rVV10 by independent particles, moved to HSE06's gap, without excitons, local fields, phonons or spin–orbit coupling", "program": "dft", "known_error": "In our tests on three crystals of molecules or rare-gas atoms the refractive index was 6 to 9% too high, partly because their relaxed cells are denser than the measured ones."}, "notes": ["Local fields, which are strong in a molecule or a molecular ion, would lower the index most along its bonds, and can halve the birefringence.", "The onsets rest on HSE06's gap, which is too narrow in such crystals, and leave out excitons, which lower a real edge and so take back much of that error, or reverse it. In our two tests, that gap lay 0.3 and 0.4 eV above the measured edge of absorption.", "Coordinates of k are in the reciprocal axes of the conventional cell.", "The remaining notes are on the crystal's structure and ground state.", "In a crystal of molecules, the gap in r²SCAN+rVV10 was typically 35 to 45% narrower than by G₀W₀ in our tests."], "values": {"refractive_index_at_long_wavelengths": 1.65, "electronic_permittivity": 2.74, "refractive_index_at_589_nm": 1.67, "refractive_index_at_589_nm_by_polarisation": {"at 28° from b": 1.58, "at 14° from c": 1.71, "at 26° from a": 1.72}, "birefringence_at_long_wavelengths": 0.135, "birefringence_at_589_nm": 0.143, "abbe_number": 58, "onset_of_direct_absorption_at_1_per_μm_eV": 7.0, "onset_above_band_gap_eV": 0.1, "onset_of_direct_absorption_at_10_per_μm_eV": 7.1, "direct_absorption_at_589_nm_per_μm": 0, "efficiency_of_an_ideal_solar_cell_0.5_μm_thick_by_direct_absorption_percent": 0.0}, "structure": {"cell": {"a": 6.048, "b": 8.052, "c": 8.581, "alpha": 89.57, "beta": 110.58, "gamma": 91.33}, "sites": [["C", "2i", 0.0679, 0.4381, 0.3087], ["C", "2i", 0.0721, 0.2651, 0.2419], ["C", "2i", 0.1037, 0.9091, 0.2807], ["C", "2i", 0.129, 0.014, 0.8015], ["C", "2i", 0.1638, 0.4773, 0.785], ["C", "2i", 0.3623, 0.7609, 0.8446], ["C", "2i", 0.3729, 0.5858, 0.7838], ["H", "2i", 0.053, 0.2661, 0.11], ["H", "2i", 0.0942, 0.4276, 0.4413], ["H", "2i", 0.1229, 0.8428, 0.6205], ["H", "2i", 0.1719, 0.3572, 0.7296], ["H", "2i", 0.173, 0.454, 0.9133], ["H", "2i", 0.1721, 0.0105, 0.9361], ["H", "2i", 0.2189, 0.5101, 0.3011], ["H", "2i", 0.2347, 0.2037, 0.3147], ["H", "2i", 0.2681, 0.08, 0.7704], ["H", "2i", 0.3785, 0.5918, 0.6579], ["H", "2i", 0.375, 0.7639, 0.975], ["H", "2i", 0.4995, 0.8425, 0.8286], ["H", "2i", 0.4611, 0.4685, 0.1377], ["N", "2i", 0.1308, 0.8374, 0.7464], ["N", "2i", 0.1901, 0.8611, 0.4397], ["N", "2i", 0.2565, 0.881, 0.2038], ["N", "2i", 0.4043, 0.8023, 0.4611], ["N", "2i", 0.4433, 0.8133, 0.3207]], "relaxed_in": "r²SCAN+rVV10", "starting_structure": "a measured one from the Crystallography Open Database"}, "ground_state": {"method": "r²SCAN+rVV10", "program": "dft", "energy_above_hull_meV_per_atom": 194, "magnetic_order": "none"}, "notes_on_the_results": {"notes": ["Every transition is moved up by 1.27 eV, which makes the least direct gap 6.95 eV, as in HSE06. The band gap in HSE06 is 6.90 eV, and without phonons nothing is absorbed between the two.", "The transition across r²SCAN+rVV10's least direct gap, at a point near k = (0.45, 0.32, −0.56), is weak: its Kane energy 2|p|²/m is 0.04 eV, as a mean over polarisations. The first transition at that point whose mean Kane energy is 1 eV or more lies 0.65 eV higher.", "Some polarisation reaches 1 per μm at 6.98 eV, and at 7.12 eV all of them do, a spread of 0.14 eV. The first polarisation lies at 27° from a and the last at 31° from b, 89° apart.", "Up to 14 eV, the mean ε₂, smoothed by 0.1 eV, has peaks of 3.0 at 7.5 eV and 2.8 at 8.0 eV.", "The remaining notes are on the crystal's structure and ground state.", "Its volume ends 7% smaller than in the measured structure from which it began. The calculation leaves out thermal and zero-point expansion."]}, "run_times": {"this_property": ["HSE06 single point with band energies (50 atoms, 18 k-points, bands at 8 k-points): 17 s on 16 vCPUs (AMD EPYC).", "r²SCAN+rVV10 single point with independent-particle optics (50 atoms, 48 k-points, 24-point k-mesh for the optics, 178 bands, k·p interpolation between the k-points): 30 s on 16 vCPUs (AMD EPYC).", "r²SCAN+rVV10 single point with independent-particle optics (50 atoms, 48 k-points, 1 k-point for the optics, 80 empty bands): 28 s on 16 vCPUs (AMD EPYC).", "Together these used 20 vCPU-minutes."]}}